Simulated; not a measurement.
{"material": "rutile TiO₂ with 1 Be for Ti and 1 interstitial Be in 16 formula units, in the lowest arrangement found, stress-free", "wanted": "its permittivity, soft modes and gap, as a capacitor's dielectric", "series": ["rutile TiO₂ with 1 Be for Ti in 16 formula units, made neutral, in the lowest arrangement found, stress-free: what makes it neutral changes", "rutile TiO₂ with 1 M for Ti and 1 interstitial M in 16 formula units, in the lowest arrangement found, stress-free: M changes", "rutile TiO₂ with n times 1 Be for Ti and 1 interstitial Be, in the lowest arrangement found, stress-free: the share changes"], "method": "Plane-wave PAW DFT in VASP 6.6.1 (a patched build, r10), at 0 K and without spin, in a neutral periodic cell, Ti₁₅Be₂O₃₂. It has a cutoff of 600 eV, mostly the GW potentials, a correction for Pulay stress, and 8 k-points, moved a quarter of a step off Γ. The learned potential PET-MAD relaxed all 5 distinct arrangements of the added and missing atoms. It then searched for distortions from 184 shaken starts, and PBEsol relaxed its lowest minimum. The arrangements had two searches, of which the second and longer favoured symmetric ones, and replaced the first only if PBEsol put it 3 meV per formula unit lower. Each functional relaxed the atoms and the lattice itself, and went on downhill wherever a vibration at Γ was unstable, alone or with a strain, whose stiffness was taken from the learned potential. So only distortions with this cell's period were tried. Force constants are by central differences: along all 144 directions in PBEsol, and along the soft and polar ones (17 in r²SCAN+rVV10 and 17 in the LDA) in the others, with PBEsol's between the rest. Optical permittivities and Born charges are by perturbation theory, which VASP doesn't have for meta-GGAs. So each permittivity that is labelled r²SCAN+rVV10 has that functional's structure and forces, but PBEsol's optical part and Born charges on that structure. For fields of 1 MV/cm, the atoms are relaxed at fixed strain under the field's forces on their zero-field Born charges, with the symmetry that the field leaves. Gaps are on a finer mesh through Γ. A hybrid's is for the r²SCAN+rVV10 structure, as PBEsol's gap there plus the hybrid's change from it on a coarse mesh. The dielectric-dependent hybrid is PBE0 with its share of exact exchange set to 1 over PBEsol's mean optical permittivity there.", "definitions": "Permittivities are relative and at fixed strain, for one domain with classical ions at 0 K, and have no part from moving walls, hopping defects or carriers. a, b and c are the conventional axes of the ideal rutile structure, as this cell deforms them. Where it shears them, values along a, b and c are along the three perpendicular directions that lie nearest to them. A mean is a third of the trace. A numerical range is for every force constant being 0.1 eV/Å² stiffer or softer, and a permittivity is given as over a value where a direction that carries a dipole is too flat to resolve. The permittivity between two fields is the change in electric displacement over the change in field, each applied to the relaxed cell. An axis's soft mode is the lowest transverse vibration that gives at least a tenth of the ions' permittivity along it, or else the one that gives most. Where several give about a tenth, a slight change in the forces can change which that is. A negative frequency is an imaginary one. A polar distortion is one that allows a polarisation which the ions on their ideal sites wouldn't, and may be only a dopant's off-centring. Shifts are from the nearest ideal sites, less the anions' mean shift. Their polarisation has no part from the electrons, and includes that of the atoms that move around a dopant or vacancy, which isn't ferroelectricity. Space groups hold within 0.012 Å, and coordinations are Hoppe's effective ones. A cell's framework is the bonds of the cations on Ti's sites, up to 1.3 times each one's mean length. The cell counts as its phase while it keeps most of the ideal framework's bonds, gains few others, and keeps roughly its shape, so it may be tilted, distorted, or rebuilt around a dopant.", "known_errors": ["Against measurements, where the first method is judged by marks that were set beforehand. In these checks alone, a cell with any polar distortion counts as having a 1/ε of 0, since none of the measured crystals is ferroelectric.", "1/ε of rutile, anatase, SnO₂ and GeO₂ at room temperature, in r²SCAN+rVV10, PBEsol and the LDA: 7 values are off by a mean 27%, 31% and 21%, or with signs −23%, −31% and −19% (mark 20%). That misses.", "1/ε of rutile, titanates and BaZrO₃ under 50 K, in r²SCAN+rVV10, PBEsol and the LDA: 6 values are off by a mean 32%, 49% and 31%, or with signs −27%, −49% and −2.7% (mark 20%). That misses.", "1/ε between undoped oxides or their axes, in r²SCAN+rVV10, PBEsol and the LDA: 20 changes are off by 23%, 24% and 26% of their mean size (mark 50%); the sign is right in 20, 20 and 20 of 20 (mark 80%). That passes. Scored again afterwards, with each polar cell's own permittivity: 20 changes are off by 24%, 26% and 26% of their mean size; the sign is right in 20, 19 and 20 of 20.", "1/ε with doping or alloying, in rutile, perovskites and MgO, where Al in rutile has only a sign, in r²SCAN+rVV10, PBEsol and the LDA: 7 changes are off by 132%, 122% and 136% of their mean size (mark 50%); the sign is right in 8, 5 and 7 of 10 (mark 80%). That misses. Scored again afterwards, with each polar cell's own permittivity: 7 changes are off by 62%, 72% and 63% of their mean size; the sign is right in 8, 6 and 7 of 10.", "SrTiO₃'s permittivity between ±1 MV/cm at room temperature, from a fit that is probably extrapolated, and which of two directions in rutile a field lowers more, in r²SCAN+rVV10, PBEsol and the LDA: 1 value is off by 39%, 54% and 17%, or with signs 39%, 54% and 17% (mark 30%); the sign is right in 1, 1 and 1 of 1 (mark 100%). That misses.", "Undoped oxides' soft modes at room temperature, in r²SCAN+rVV10, PBEsol and the LDA: 11 values are off by a mean 17%, 27% and 15%, or with signs −14%, −27% and −9% (mark 15%). That misses.", "Undoped oxides' lattice constants at room temperature, in r²SCAN+rVV10, PBEsol and the LDA: 12 values are off by a mean 0.2%, 0.3% and 1.2%, or with signs −0.2%, −0.3% and −1.2% (mark 0.5%). That passes.", "Undoped oxides' optical permittivity, which for the first method is PBEsol's on its structure, in r²SCAN+rVV10, PBEsol and the LDA: 7 values are off by a mean 15%, 16% and 15%, or with signs 15%, 16% and 15% (mark 10%). That misses.", "Undoped oxides' gaps, mostly optical ones, in HSE06, the dielectric-dependent hybrid, r²SCAN+rVV10, PBEsol and the LDA: 18 values are off by a mean 8%, 6%, 29%, 42% and 40%, or with signs −2.6%, 3.0%, −29%, −42% and −40% (mark 10%); 11 changes are off by 38%, 20%, 38%, 48% and 43% of their mean size (mark 50%); the sign is right in 10, 11, 10, 9 and 10 of 11 (mark 80%). That passes.", "Undoped rutile TiO₂ is much too soft here. Its permittivity in r²SCAN+rVV10 is about 270 along a and 440 along c, against a measured 90 and 167 at room temperature, and 115 and 251 at 4 K (Samara and Peercy). So it probably turns polar too readily with strain or dopants. In PBEsol even the stress-free crystal distorts, by its vibration at (½, ½, ¼), which the real one doesn't.", "A ferroelectric cell's permittivity is that of one frozen domain. So a dopant or strain that makes it more polar can lower it here, and yet raise it at room temperature, by bringing the Curie point nearer. No such permittivity has a check against measurements.", "A finer k-mesh moved a soft mode's force constant by up to 0.1 eV/Å² in rutile, anatase and SrTiO₃, which is about 3% of a permittivity of 100, and 30% of one of 1,000. Equivalent axes can differ by as much. Four cases were repeated whole on finer meshes, which moved their gaps by under 1%.", "In the first 63 repeats in Quantum ESPRESSO, with other potentials, PBEsol's 1/ε differed by a median 3%. Soft crystals differed more: KTaO₃'s permittivity was about 330 here and 2,500 there, and BaO's 109 and 75.", "A doped cell is one arrangement, and not an average over them. So the arrangement, and the cell's shape, can decide the sign of a change, and of a trend with the share.", "The learned potential slightly favours polar forms. Of the first 135 cells that were searched again from another seed, two ended lower, by 1 and 4 meV per formula unit. "], "doubts": ["Some of these results are doubtful; see the notes after them."], "static_permittivity_along_a_b_c": {"r²SCAN+rVV10": [143, 80.2, 213], "PBEsol": [181, 88.5, 366], "LDA": [130, 72.7, 187]}, "mean_static_permittivity": {"r²SCAN+rVV10": 145, "PBEsol": 212, "LDA": 130}, "principal_static_permittivities": {"r²SCAN+rVV10": [77.2, 146, 213], "PBEsol": [87.4, 182, 366], "LDA": [70.4, 132, 187]}, "optical_permittivity_along_a_b_c": {"PBEsol on the r²SCAN+rVV10 structure": [6.95, 6.68, 7.87], "PBEsol": [6.9, 6.63, 7.84], "LDA": [7.0, 6.75, 7.93]}, "along c (the most polarisable axis in PBEsol)": {"static_permittivity's_numerical_range": {"r²SCAN+rVV10": [201, 226], "PBEsol": [331, 411], "LDA": [179, 196]}, "permittivity_between_fields_of_±1_MV_per_cm": {"r²SCAN+rVV10": 183, "PBEsol": 245, "LDA": 170}, "polarisation_gained_in_each_field_uC_per_cm2": {"r²SCAN+rVV10": [16.1, 16.1], "PBEsol": [21.6, 21.6], "LDA": [14.94, 14.94]}, "energy_stored_in_each_field_J_per_cm3": {"r²SCAN+rVV10": [7.5, 7.5], "PBEsol": [9.11, 9.11], "LDA": [7.14, 7.14]}}, "soft_mode_along_a_b_c_per_cm": {"r²SCAN+rVV10": [134, 174, 92], "PBEsol": [66, 129, 72], "LDA": [140, 179, 99]}, "its_share_of_the_ions'_permittivity": {"r²SCAN+rVV10": [0.71, 0.51, 0.34], "PBEsol": [0.13, 0.15, 0.35], "LDA": [0.67, 0.41, 0.18]}, "the_cell's_lowest_and_highest_optical_vibration_per_cm": {"PBEsol": [66, 839]}, "gap_eV": {"r²SCAN+rVV10": 2.31, "PBEsol": 1.95, "LDA": 1.93, "HSE06": 3.49, "dielectric-dependent hybrid": 3.22}, "dielectric-dependent_hybrid's_share_of_exact_exchange": 0.14, "space_group": {"r²SCAN+rVV10": "C2/m", "PBEsol": "C2/m", "LDA": "C2/m"}, "a_b_c_A": {"r²SCAN+rVV10": [4.657, 4.559, 2.932], "PBEsol": [4.667, 4.567, 2.922], "LDA": [4.625, 4.523, 2.901]}, "angles_deg": {"r²SCAN+rVV10": [90.0, 90.0, 90.0], "PBEsol": [90.0, 90.0, 90.0], "LDA": [90.0, 90.0, 89.9]}, "volume_per_formula_unit_A3": {"r²SCAN+rVV10": 31.13, "PBEsol": 31.14, "LDA": 30.34}, "mean_polar_shift_of_Ti_along_a_b_c_A": {"r²SCAN+rVV10": [0.0, 0.0, 0.0], "PBEsol": [0.0, 0.0, 0.0], "LDA": [0.0, 0.0, 0.0]}, "what_explains_them_in_r²SCAN+rVV10": {"by_element": {"Ti": {"mean_bond_A": 1.947, "shortest_bond_A": 1.832, "coordination": 5.8, "largest_shift_A": 0.27, "mean_PBEsol_born_charge_along_a_b_c_e": [6.2, 5.83, 7.09]}, "Be": {"mean_bond_A": 1.638, "shortest_bond_A": 1.591, "coordination": 3.8, "largest_shift_A": 0.85, "mean_PBEsol_born_charge_along_a_b_c_e": [1.82, 2.28, 2.53]}, "O": {"largest_shift_A": 0.27, "mean_PBEsol_born_charge_along_a_b_c_e": [-3.02, -2.87, -3.48]}}, "framework's_bonds": {"ideal": 96, "lost": 3, "new": 1}, "valence_edge": {"over_the_mean_potential_at_the_oxygen_cores_eV": 122.63, "elements'_shares": {"O": 0.97}}, "conduction_edge": {"over_the_mean_potential_at_the_oxygen_cores_eV": 124.94, "elements'_shares": {"Ti": 0.95, "O": 0.05}}}, "changes": {"from": "rutile TiO₂, stress-free", "1000 over the mean static permittivity": {"r²SCAN+rVV10": 3.8, "PBEsol": 2.6, "LDA": 3.6, "methods_agree_on_the_sign": "yes"}, "the permittivity between fields of ±1 MV/cm along the most polarisable axis": {"r²SCAN+rVV10": -121.0, "PBEsol": -170.0, "LDA": -102.0, "methods_agree_on_the_sign": "yes"}, "the gap, in eV": {"r²SCAN+rVV10": 0.1, "PBEsol": 0.08, "LDA": 0.09, "HSE06": 0.09, "dielectric-dependent hybrid": 0.22, "methods_agree_on_the_sign": "yes"}}, "r²SCAN+rVV10_structure": {"cell_A": [[4.658, 4.56, 5.864], [4.658, 4.56, -5.864], [-4.656, 4.558, -5.864]], "fractional_positions": {"Ti": "0.1192 0.3804 0.9892; 0.0000 0.0051 0.9949; 0.3696 0.1301 0.9892; 0.1071 0.8875 0.4749; 0.0000 0.5051 0.4949; 0.3624 0.6321 0.4749; 0.2528 0.2523 0.4949; 0.6376 0.3781 0.5149; 0.5000 0.0051 0.4949; 0.8929 0.1227 0.5149; 0.2727 0.7324 0.9949; 0.6304 0.8801 0.0006; 0.8808 0.6298 0.0006; 0.7273 0.2778 0.9949; 0.7472 0.7579 0.4949", "Be": "0.5333 0.3406 0.1927; 0.4667 0.6696 0.7971", "O": "0.0996 0.1022 0.4999; 0.2255 0.2860 0.6914; 0.4797 0.0428 0.6880; 0.0226 0.4762 0.2983; 0.1029 0.5985 0.9988; 0.2692 0.2185 0.3018; 0.1429 0.1619 0.9810; 0.3592 0.3293 0.0298; 0.5973 0.1040 0.9988; 0.0214 0.9715 0.7989; 0.2805 0.7316 0.7900; 0.1447 0.6631 0.4816; 0.3683 0.8325 0.5357; 0.5216 0.4905 0.7900; 0.2296 0.7877 0.1909; 0.3979 0.4105 0.4898; 0.6021 0.5997 0.4999; 0.7704 0.2225 0.7989; 0.4784 0.5197 0.1998; 0.6317 0.1777 0.4541; 0.8553 0.3471 0.5082; 0.7195 0.2786 0.1998; 0.9786 0.0387 0.1909; 0.7308 0.7917 0.6880; 0.9774 0.5340 0.6914; 0.5203 0.9674 0.3018; 0.4027 0.9062 0.9910; 0.7745 0.7242 0.2983; 0.6408 0.6809 0.9599; 0.8571 0.8483 0.0088; 0.8971 0.4117 0.9910; 0.9004 0.9080 0.4898"}}, "notes_on_the_results": {"doubts": ["The rutile cell is partly rebuilt, since its framework has 1 bond that the ideal phase lacks."]}, "run_times": ["a search with the learned potential PET-MAD, 2 runs (49 atoms): 245 to 357 s each on 16 vCPUs (AMD EPYC, Intel Xeon).", "a search with the learned potential PET-MAD, 2 runs (49 atoms): 286 to 472 s each on 32 vCPUs (AMD EPYC).", "PBEsol relaxation in VASP, 10 runs (49 atoms): 216 to 624 s each on 32 vCPUs (AMD EPYC, Intel Xeon).", "PBEsol forces on displaced atoms in VASP, 20 runs (49 atoms): 1,087 to 3,808 s each on 32 vCPUs (AMD EPYC, Intel Xeon).", "r²SCAN+rVV10 relaxation in VASP, 2 runs (49 atoms): 1,448 to 1,598 s each on 32 vCPUs (AMD EPYC).", "PBEsol permittivity and Born charges by perturbation theory in VASP, 3 runs (49 atoms): 1,670 to 4,407 s each on 32 vCPUs (AMD EPYC, Intel Xeon).", "r²SCAN+rVV10 forces on displaced atoms in VASP, 15 runs (49 atoms): 748 to 2,429 s each on 32 vCPUs (AMD EPYC, Intel Xeon).", "r²SCAN+rVV10 relaxation under constant forces in VASP, 2 runs (49 atoms): 1,186 to 2,549 s each on 32 vCPUs (AMD EPYC).", "r²SCAN+rVV10 levels on a fine mesh in VASP (49 atoms): 1,234 s on 32 vCPUs (AMD EPYC).", "PBEsol relaxation under constant forces in VASP, 2 runs (49 atoms): 635 to 1,256 s each on 32 vCPUs (AMD EPYC).", "PBEsol levels on a fine mesh in VASP, 3 runs (49 atoms): 753 to 1,043 s each on 32 vCPUs (AMD EPYC).", "LDA relaxation in VASP, 2 runs (49 atoms): 405 to 517 s each on 32 vCPUs (AMD EPYC, Intel Xeon).", "LDA forces on displaced atoms in VASP, 8 runs (49 atoms): 193 to 1,257 s each on 32 vCPUs (AMD EPYC, Intel Xeon).", "LDA permittivity and Born charges by perturbation theory in VASP (49 atoms): 3,700 s on 32 vCPUs (AMD EPYC).", "LDA relaxation under constant forces in VASP (49 atoms): 835 s on 32 vCPUs (AMD EPYC).", "LDA levels on a fine mesh in VASP (49 atoms): 821 s on 32 vCPUs (AMD EPYC).", "HSE06 single point in VASP, 2 runs (49 atoms): 1,087 to 2,036 s each on 32 vCPUs (AMD EPYC, Intel Xeon).", "dielectric-dependent hybrid single point in VASP (49 atoms): 2,721 s on 32 vCPUs (AMD EPYC)."]}